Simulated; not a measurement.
{"formula": "CaZrRh2", "space_group": "P4/mmm", "property": "plasma frequency and Fermi velocity", "method": {"name": "r²SCAN", "program": "The DFT code and BoltzTraP2 26.3.1", "known_error": "In our tests on 28 metals, its plasma frequencies missed the measured ones by 13% in the median and were mostly too high, most of all in the magnets Fe and FeSn, at 1.7 and 2.6 times the measured."}, "notes": ["BoltzTraP2 interpolated the bands from 252 irreducible k-points. The sums over the Fermi surface are at 300 K, without spin–orbit coupling. The plasma frequency is Drude's, unscreened. All electrons are taken to have one mean free path λ, which isn't calculated. Correlations that make electrons heavier are left out."], "structure": {"cell": {"a": 3.283, "c": 6.999}, "sites": [["Ca", "1a", 0, 0, 0], ["Zr", "1b", 0, 0, 0.5], ["Rh", "2h", 0.5, 0.5, 0.2852]], "relaxed_in": "r²SCAN", "starting_structure": "a calculated one from the Alexandria database"}, "values": {"plasma_frequency_eV": 4.15, "rms_fermi_velocity_1e5_m_per_s": 5.81, "resistivity_times_mean_free_path_1e-16_ohm_m2": 17.8, "lowest_plasma_frequency_eV": 3.7, "highest_plasma_frequency_eV": 4.93, "resistivity_times_mean_free_path_along_best_axis_1e-16_ohm_m2": 12.3, "resistivity_times_mean_free_path_along_worst_axis_1e-16_ohm_m2": 22.9}, "ground_state": {"method": "r²SCAN", "program": "dft", "energy_above_hull_meV_per_atom": 0, "magnetic_order": "none"}, "notes_on_the_results": {"notes": ["The plasma frequency is 3.70 eV in the ab plane and 4.93 along c, with a root mean square of 4.15. On their own k-mesh, these sums have 0.37 states per eV and atom at the Fermi level.", "The resistivity times λ is 22.9 × 10⁻¹⁶ Ω m² in the ab plane and 12.3 along c, with a harmonic mean of 17.8."]}, "run_times": {"this_property": ["r²SCAN single point with band energies, 3 runs (4 atoms, 576 k-points): from 10 s (bands at 105 k-points) to 14 s (bands at 320 k-points) on 4 vCPUs (AMD EPYC), summing to 36 s.", "BoltzTraP2, band interpolation and Boltzmann transport, 2 runs (4 atoms, 5 bands): 14 s (105 irreducible k-points) and 15 s (252 irreducible k-points) on 4 vCPUs (AMD EPYC).", "Together these used 4.3 vCPU-minutes."]}}